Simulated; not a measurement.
{"formula": "V4O5F7", "space_group": "P2_1", "property": "magnetic ground state among collinear orders", "method": {"name": "r²SCAN+U (U = 1 eV on V)", "program": "dft", "known_error": "On oxides and halides with a U in our tests, it told rightly whether a magnet has a net moment or is an antiferromagnet in 158 of 184, missed measured ordered moments by 0.3 μB on average, and gave an order to 10 of 11 that really have none. Its competing phases and elements may have used any of our builds. Put on one zero, their energies agreed within 0.13 meV per atom in nine of ten, but about one magnetic run in fifty ended in another state."}, "notes": ["The moments are spins alone, and a site's is that within a sphere whose radius is about 0.4 of its atom's shortest bond.", "A label such as V1 counts that element's sites, in the structure's order.", "In our tests on five chlorides and bromides, the gap in r²SCAN with a U was up to 1.5 eV too narrow. We have tested no fluoride, whose gap may be several eV too narrow.", "A U can give moments to a compound with one d electron that really has none, as it does the metal SrVO₃, and VO₂, whose ions really pair.", "With a U, an order of the d orbitals can distort a crystal far more than it really does."], "caution": "Some of these results are doubtful; see the notes after them.", "structure": {"cell": {"a": 8.822, "b": 5.126, "c": 9.162, "beta": 108.38}, "sites": [["V", "2a", 0.1122, 0, 0.1446], ["V", "2a", 0.145, 0.4734, 0.6136], ["V", "2a", 0.3554, 0.9335, 0.8805], ["V", "2a", 0.3763, 0.4504, 0.3626], ["O", "2a", 0.0042, 0.0638, 0.2539], ["O", "2a", 0.2504, 0.9012, 0.9954], ["O", "2a", 0.2514, 0.402, 0.5008], ["O", "2a", 0.2929, 0.6912, 0.7551], ["O", "2a", 0.299, 0.1976, 0.2539], ["F", "2a", 0.0475, 0.286, 0.0021], ["F", "2a", 0.0472, 0.7834, 0.5008], ["F", "2a", 0.2067, 0.1837, 0.7548], ["F", "2a", 0.2081, 0.6846, 0.2437], ["F", "2a", 0.447, 0.7819, 0.4925], ["F", "2a", 0.4556, 0.2853, 0.999], ["F", "2a", 0.491, 0.0781, 0.7513]], "relaxed_in": "r²SCAN+U (U = 1 eV on V)", "starting_structure": "a calculated one from the Materials Project"}, "values": {"magnetic_order": "antiferromagnetic", "kind_of_order_is_decided_in_this_method": true, "net_moment_μB_per_formula_unit": 0.0, "site_moments_μB": {"V1": [0.7, -0.7], "V2": [0.77, -0.77], "V3": [0.12, -0.12], "V4": [0.77, -0.77], "O1": [0.12, -0.12], "O4": [0.07, -0.07], "O5": [0.14, -0.14], "O3": [0.15, -0.15]}, "list_of_orders_from_another_structure_or_filling": [{"order": "parallel spins (0.4 to 1.0 μB on V)", "energy_meV_per_magnetic_atom": 0}, {"order": "spins opposed in none of the V–V pairs at 3.44 Å, half at 3.62 Å, none at 3.64 Å, 2/3 at 3.73 Å and 1/4 at 3.77 Å", "energy_meV_per_magnetic_atom": 7.4}, {"order": "spins opposed in none of the V–V pairs at 3.64 Å and all at 3.73 Å (1.0 μB on only half of the V)", "energy_meV_per_magnetic_atom": 37}, {"order": "spins opposed in none of the V–V pairs at 3.44 Å, none at 3.62 Å, all at 3.64 Å, all at 3.73 Å and half at 3.77 Å", "energy_meV_per_magnetic_atom": 42}]}, "ground_state": {"method": "r²SCAN+U", "program": "dft", "energy_above_hull_meV_per_atom": 11}, "notes_on_the_results": {"notes": ["By their coarse meshes of k-points, the list's energies can be several meV off.", "The runs in the list of orders had another structure, spin state or filling of the orbitals than the ground state, so their energies don't measure the coupling of its spins.", "The crystal's relaxation began in space group C2 with 16 atoms in the primitive cell, and didn't keep that symmetry.", "Spins are parallel out to 3.64 Å, and opposed in all of the V1–V1 pairs at 3.77 Å and in all of the V4–V4 pairs at 3.77 Å. The spins form (101) layers 2.6 Å apart, two up and two down. The pairs that O or F bridges at over 140° are V–O–V at 3.44 to 3.64 Å (149 to 160°), all parallel; V–F–V at 3.76 Å (144 to 153°), 2/3 opposed; and V–F–V at 3.80 Å (158°), all parallel.", "This is the lowest state found from 23 collinear starts. The list's distances and energies, per magnetic atom, are from rougher runs with fewer k-points, on one structure from earlier in the search, far from the final one. The order that ends lowest has none at 3.44 Å, none at 3.62 Å, none at 3.64 Å, half at 3.73 Å and half at 3.77 Å opposed. With the two compared states relaxed and with the full k-points, this state lies 1.2 meV per magnetic atom below parallel spins. The list leaves out further states, from +92 up. In the list, the states at 0 and +42 are metals. The atoms that count as magnetic here are 3/4 of the V.", "Parallel spins gain 102 meV per magnetic atom by a distortion that changes the crystal's symmetry, to which an opposed order led, and the comparison allows for that.", "The electrons with a U may settle in several states, and this is the lowest that a search found in this cell. The orbitals with a U have less symmetry than the starting structure, and the atoms were free to follow."]}}